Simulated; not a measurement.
{"material": "amorphous Ga₀.₉Be₀.₁O₁.₄₅ on GaN", "family": "amorphous insulators on GaN and silicon carbide", "design": {"channel": "GaN", "host": "Ga", "guest": "Be", "share": 0.1, "nitrogen": 0}, "what": "one periodic stack of amorphous Ga₀.₉Be₀.₁O₁.₄₅ and GaN(0001), with two interfaces", "formula": "Be5Ga168H18N120O86", "method": "Quenched from the melt with the learned potential PET-MAD, and partly relaxed in r²SCAN with the channel's inner planes held. The barriers use this stack's line-up, HSE06 edges for the channel, and dielectric-dependent PBE0 edges for the vibrating glass. The channel is two mirrored halves, whose backs are capped with hydrogen and face each other across a gap.", "check_against_measurements": {"summary": "Barriers for holes were compared with 18 photoemission values from three groups, mostly of simple oxides on GaN. A change of insulator within one group's values was 0.63 eV off, against 1.03 eV for predicting no change, but among the metal oxides alone it was hardly better than predicting no change. Barriers for electrons failed the same check (1.6 eV off, no better than no change), and oxynitrides, the interface's own dipole and the other properties are unchecked.", "properties": {"barrier for holes": {"bar": "missed, with an error in a change of 0.63 eV, where 0.5 was allowed and predicting no change gives 1.03", "least_change_taken_as_resolved": "0.65 eV"}}, "failed": {"barrier for electrons": "an error in a change of 1.63 eV, against a bar of 0.50 and 1.60 for predicting no change"}}, "known_limit": "Against 12 measured cases on GaN and SiC, ten of this method's conduction edges were within about 0.8 eV, as often high as low. MgO's was about 3 eV too low, and that of an oxide of Al and Ti 1.5 eV too high. So a change in the barrier for electrons between insulators was no better than predicting none.", "caveats": ["By our own rule, a cell is partly crystallised if its cations' strongest Bragg peak is over half a perfect crystal's. Glassy ones have 0.15 to 0.4 of it, and some lie between.", "The hybrid's gaps of these glasses can miss those of real films by about 2 eV either way. Silica's is 9.9 eV against a measured 8.9 (Afanas'ev and Stesmans, 2000), and MgO's barriers on GaN are 2.3 eV for holes and 0.1 for electrons, against a measured 1.2 and 2.8 (Supardan and colleagues, 2019)."], "against_photoemission": "This very pair wasn't compared. In the check's Ga₂O₃ on GaN, the insulator's conduction edge over the channel's valence edge is 0.38 eV below one group's measured value, and the barrier for holes is within 0.1 eV of one group's measured value. This design may miss by another amount.", "quench_ps": 13.8, "partly_crystallised": false, "strongest_bragg_peak_of_the_cations": 0.17, "barriers_ev": {"electrons": 0.691, "holes": 0.928}, "r2scan_gap_at_one_k_point_ev": 2.111, "largest_force_left_ev_angstrom": 0.091, "structure_from_learned_potential": {"lattice_angstrom": [[9.567, 5.524, 0.0], [-9.567, 5.524, 0.0], [0.0, 0.0, 48.421]], "sites_fractional": [["Ga", 0.0038, 0.4985, 0.5807], ["Ga", 0.172, 0.8294, 0.5804], ["Ga", 0.0046, 0.9997, 0.5765], ["Ga", 0.1728, 0.3323, 0.5789], ["Ga", 0.3339, 0.6619, 0.5791], ["Ga", 0.3341, 0.1617, 0.579], ["Ga", 0.5007, 0.499, 0.5797], ["Ga", 0.6714, 0.8406, 0.5813], ["Ga", 0.497, 0.995, 0.5778], ["Ga", 0.6691, 0.3325, 0.5788], ["Ga", 0.8308, 0.6597, 0.5785], ["Ga", 0.8379, 0.1678, 0.5779], ["N", 0.1678, 0.6635, 0.566], ["N", 0.3319, 0.9964, 0.565], ["N", 0.1717, 0.1673, 0.5651], ["N", 0.3364, 0.4975, 0.5656], ["N", 0.5006, 0.8299, 0.5666], ["N", 0.5014, 0.3317, 0.5667], ["N", 0.6668, 0.6693, 0.5671], ["N", 0.8378, 0.0018, 0.5652], ["N", 0.6677, 0.1643, 0.5661], ["N", 0.8365, 0.4953, 0.5658], ["N", 0.0018, 0.8278, 0.5671], ["N", 0.0064, 0.3337, 0.5664], ["Ga", 0.1666, 0.6663, 0.5261], ["Ga", 0.3326, 0.9993, 0.5255], ["Ga", 0.1678, 0.1675, 0.5253], ["Ga", 0.3338, 0.4997, 0.5256], ["Ga", 0.5002, 0.8325, 0.5261], ["Ga", 0.4999, 0.3331, 0.5261], ["Ga", 0.6663, 0.6675, 0.5264], ["Ga", 0.8332, 0.9999, 0.5254], ["Ga", 0.6667, 0.1665, 0.5257], ["Ga", 0.8342, 0.4991, 0.5257], ["Ga", 0.0008, 0.832, 0.5261], ["Ga", 0.0013, 0.334, 0.526], ["N", 0.0, 0.5, 0.5126], ["N", 0.1667, 0.8333, 0.5126], ["N", 0.0, 0.0, 0.5126], ["N", 0.1667, 0.3333, 0.5126], ["N", 0.3333, 0.6667, 0.5126], ["N", 0.3333, 0.1667, 0.5126], ["N", 0.5, 0.5, 0.5126], ["N", 0.6667, 0.8333, 0.5126], ["N", 0.5, 0.0, 0.5126], ["N", 0.6667, 0.3333, 0.5126], ["N", 0.8333, 0.6667, 0.5126], ["N", 0.8333, 0.1667, 0.5126], ["Ga", 0.0, 0.5, 0.4722], ["Ga", 0.1667, 0.8333, 0.4722], ["Ga", 0.0, 0.0, 0.4722], ["Ga", 0.1667, 0.3333, 0.4722], ["Ga", 0.3333, 0.6667, 0.4722], ["Ga", 0.3333, 0.1667, 0.4722], ["Ga", 0.5, 0.5, 0.4722], ["Ga", 0.6667, 0.8333, 0.4722], ["Ga", 0.5, 0.0, 0.4722], ["Ga", 0.6667, 0.3333, 0.4722], ["Ga", 0.8333, 0.6667, 0.4722], ["Ga", 0.8333, 0.1667, 0.4722], ["N", 0.1667, 0.6667, 0.459], ["N", 0.3333, 1.0, 0.459], ["N", 0.1667, 0.1667, 0.459], ["N", 0.3333, 0.5, 0.459], ["N", 0.5, 0.8333, 0.459], ["N", 0.5, 0.3333, 0.459], ["N", 0.6667, 0.6667, 0.459], ["N", 0.8333, 1.0, 0.459], ["N", 0.6667, 0.1667, 0.459], ["N", 0.8333, 0.5, 0.459], ["N", 0.0, 0.8333, 0.459], ["N", 1.0, 0.3333, 0.459], ["Ga", 0.1667, 0.6667, 0.4185], ["Ga", 0.3333, 1.0, 0.4185], ["Ga", 0.1667, 0.1667, 0.4185], ["Ga", 0.3333, 0.5, 0.4185], ["Ga", 0.5, 0.8333, 0.4185], ["Ga", 0.5, 0.3333, 0.4185], ["Ga", 0.6667, 0.6667, 0.4185], ["Ga", 0.8333, 1.0, 0.4185], ["Ga", 0.6667, 0.1667, 0.4185], ["Ga", 0.8333, 0.5, 0.4185], ["Ga", 0.0, 0.8333, 0.4185], ["Ga", 1.0, 0.3333, 0.4185], ["N", 0.0, 0.5, 0.4053], ["N", 0.1667, 0.8333, 0.4053], ["N", 0.0, 0.0, 0.4053], ["N", 0.1667, 0.3333, 0.4053], ["N", 0.3333, 0.6667, 0.4053], ["N", 0.3333, 0.1667, 0.4053], ["N", 0.5, 0.5, 0.4053], ["N", 0.6667, 0.8333, 0.4053], ["N", 0.5, 0.0, 0.4053], ["N", 0.6667, 0.3333, 0.4053], ["N", 0.8333, 0.6667, 0.4053], ["N", 0.8333, 0.1667, 0.4053], ["Ga", 0.0, 0.5, 0.3649], ["Ga", 0.1667, 0.8333, 0.3649], ["Ga", 0.0, 0.0, 0.3649], ["Ga", 0.1667, 0.3333, 0.3649], ["Ga", 0.3333, 0.6667, 0.3649], ["Ga", 0.3333, 0.1667, 0.3649], ["Ga", 0.5, 0.5, 0.3649], ["Ga", 0.6667, 0.8333, 0.3649], ["Ga", 0.5, 0.0, 0.3649], ["Ga", 0.6667, 0.3333, 0.3649], ["Ga", 0.8333, 0.6667, 0.3649], ["Ga", 0.8333, 0.1667, 0.3649], ["N", 0.1667, 0.6667, 0.3517], ["N", 0.3333, 1.0, 0.3517], ["N", 0.1667, 0.1667, 0.3517], ["N", 0.3333, 0.5, 0.3517], ["N", 0.5, 0.8333, 0.3517], ["N", 0.5, 0.3333, 0.3517], ["N", 0.6667, 0.6667, 0.3517], ["N", 0.8333, 1.0, 0.3517], ["N", 0.6667, 0.1667, 0.3517], ["N", 0.8333, 0.5, 0.3517], ["N", 0.0, 0.8333, 0.3517], ["N", 1.0, 0.3333, 0.3517], ["H", 0.3333, 1.0, 0.3306], ["H", 0.1667, 0.1667, 0.3306], ["H", 0.3333, 0.5, 0.3306], ["H", 0.5, 0.8333, 0.3306], ["H", 0.6667, 0.6667, 0.3306], ["H", 0.6667, 0.1667, 0.3306], ["H", 0.8333, 0.5, 0.3306], ["H", 0.0, 0.8333, 0.3306], ["H", 1.0, 0.3333, 0.3306], ["Ga", 0.0065, 0.5016, 0.0007], ["Ga", 0.167, 0.8373, 0.9979], ["Ga", 0.0045, 0.0024, 0.9994], ["Ga", 0.1727, 0.3319, 0.0015], ["Ga", 0.3368, 0.6655, 0.0022], ["Ga", 0.3396, 0.1654, 0.0002], ["Ga", 0.5, 0.4975, 0.0012], ["Ga", 0.6676, 0.8331, 0.0038], ["Ga", 0.4964, 0.9917, 0.9983], ["Ga", 0.6723, 0.3341, 0.0026], ["Ga", 0.8322, 0.6692, 0.9974], ["Ga", 0.8338, 0.1652, 0.0021], ["N", 0.1694, 0.6707, 0.0126], ["N", 0.3361, 0.9991, 0.0132], ["N", 0.1727, 0.1647, 0.0132], ["N", 0.3358, 0.4984, 0.0149], ["N", 0.5007, 0.8333, 0.0144], ["N", 0.5032, 0.3324, 0.0137], ["N", 0.6659, 0.6643, 0.014], ["N", 0.8371, 0.0008, 0.0141], ["N", 0.6634, 0.1607, 0.0132], ["N", 0.8397, 0.505, 0.0128], ["N", 0.9986, 0.8335, 0.0123], ["N", 0.0032, 0.3316, 0.0137], ["Ga", 0.1669, 0.6681, 0.0533], ["Ga", 0.3337, 0.9995, 0.0532], ["Ga", 0.1675, 0.1659, 0.0536], ["Ga", 0.334, 0.4999, 0.0544], ["Ga", 0.4998, 0.8341, 0.0543], ["Ga", 0.4997, 0.3329, 0.0539], ["Ga", 0.6671, 0.6657, 0.0539], ["Ga", 0.8347, 0.0004, 0.0542], ["Ga", 0.6652, 0.1647, 0.0537], ["Ga", 0.8348, 0.502, 0.0534], ["Ga", 0.9997, 0.8331, 0.0527], ["Ga", 0.0007, 0.3333, 0.0539], ["N", 0.0, 0.5, 0.0669], ["N", 0.1667, 0.8333, 0.0669], ["N", 0.0, 0.0, 0.0669], ["N", 0.1667, 0.3333, 0.0669], ["N", 0.3333, 0.6667, 0.0669], ["N", 0.3333, 0.1667, 0.0669], ["N", 0.5, 0.5, 0.0669], ["N", 0.6667, 0.8333, 0.0669], ["N", 0.5, 0.0, 0.0669], ["N", 0.6667, 0.3333, 0.0669], ["N", 0.8333, 0.6667, 0.0669], ["N", 0.8333, 0.1667, 0.0669], ["Ga", 0.0, 0.5, 0.1073], ["Ga", 0.1667, 0.8333, 0.1073], ["Ga", 0.0, 0.0, 0.1073], ["Ga", 0.1667, 0.3333, 0.1073], ["Ga", 0.3333, 0.6667, 0.1073], ["Ga", 0.3333, 0.1667, 0.1073], ["Ga", 0.5, 0.5, 0.1073], ["Ga", 0.6667, 0.8333, 0.1073], ["Ga", 0.5, 0.0, 0.1073], ["Ga", 0.6667, 0.3333, 0.1073], ["Ga", 0.8333, 0.6667, 0.1073], ["Ga", 0.8333, 0.1667, 0.1073], ["N", 0.1667, 0.6667, 0.1205], ["N", 0.3333, 1.0, 0.1205], ["N", 0.1667, 0.1667, 0.1205], ["N", 0.3333, 0.5, 0.1205], ["N", 0.5, 0.8333, 0.1205], ["N", 0.5, 0.3333, 0.1205], ["N", 0.6667, 0.6667, 0.1205], ["N", 0.8333, 1.0, 0.1205], ["N", 0.6667, 0.1667, 0.1205], ["N", 0.8333, 0.5, 0.1205], ["N", 0.0, 0.8333, 0.1205], ["N", 1.0, 0.3333, 0.1205], ["Ga", 0.1667, 0.6667, 0.1609], ["Ga", 0.3333, 1.0, 0.1609], ["Ga", 0.1667, 0.1667, 0.1609], ["Ga", 0.3333, 0.5, 0.1609], ["Ga", 0.5, 0.8333, 0.1609], ["Ga", 0.5, 0.3333, 0.1609], ["Ga", 0.6667, 0.6667, 0.1609], ["Ga", 0.8333, 1.0, 0.1609], ["Ga", 0.6667, 0.1667, 0.1609], ["Ga", 0.8333, 0.5, 0.1609], ["Ga", 0.0, 0.8333, 0.1609], ["Ga", 1.0, 0.3333, 0.1609], ["N", 0.0, 0.5, 0.1741], ["N", 0.1667, 0.8333, 0.1741], ["N", 0.0, 0.0, 0.1741], ["N", 0.1667, 0.3333, 0.1741], ["N", 0.3333, 0.6667, 0.1741], ["N", 0.3333, 0.1667, 0.1741], ["N", 0.5, 0.5, 0.1741], ["N", 0.6667, 0.8333, 0.1741], ["N", 0.5, 0.0, 0.1741], ["N", 0.6667, 0.3333, 0.1741], ["N", 0.8333, 0.6667, 0.1741], ["N", 0.8333, 0.1667, 0.1741], ["Ga", 0.0, 0.5, 0.2145], ["Ga", 0.1667, 0.8333, 0.2145], ["Ga", 0.0, 0.0, 0.2145], ["Ga", 0.1667, 0.3333, 0.2145], ["Ga", 0.3333, 0.6667, 0.2145], ["Ga", 0.3333, 0.1667, 0.2145], ["Ga", 0.5, 0.5, 0.2145], ["Ga", 0.6667, 0.8333, 0.2145], ["Ga", 0.5, 0.0, 0.2145], ["Ga", 0.6667, 0.3333, 0.2145], ["Ga", 0.8333, 0.6667, 0.2145], ["Ga", 0.8333, 0.1667, 0.2145], ["N", 0.1667, 0.6667, 0.2278], ["N", 0.3333, 1.0, 0.2278], ["N", 0.1667, 0.1667, 0.2278], ["N", 0.3333, 0.5, 0.2278], ["N", 0.5, 0.8333, 0.2278], ["N", 0.5, 0.3333, 0.2278], ["N", 0.6667, 0.6667, 0.2278], ["N", 0.8333, 1.0, 0.2278], ["N", 0.6667, 0.1667, 0.2278], ["N", 0.8333, 0.5, 0.2278], ["N", 0.0, 0.8333, 0.2278], ["N", 1.0, 0.3333, 0.2278], ["H", 0.3333, 1.0, 0.2488], ["H", 0.1667, 0.1667, 0.2488], ["H", 0.3333, 0.5, 0.2488], ["H", 0.5, 0.8333, 0.2488], ["H", 0.6667, 0.6667, 0.2488], ["H", 0.6667, 0.1667, 0.2488], ["H", 0.8333, 0.5, 0.2488], ["H", 0.0, 0.8333, 0.2488], ["H", 1.0, 0.3333, 0.2488], ["O", 0.1657, 0.3493, 0.7763], ["Ga", 0.7541, 0.1925, 0.7576], ["O", 0.8192, 0.3599, 0.7725], ["Ga", 0.4614, 0.9336, 0.6687], ["O", 0.1591, 0.4701, 0.6582], ["Ga", 0.0067, 0.4765, 0.8355], ["O", 0.6673, 0.8292, 0.8603], ["Ga", 0.0536, 0.155, 0.6923], ["O", 0.2326, 0.0266, 0.8485], ["O", 0.2943, 0.8677, 0.8084], ["O", 0.3366, 0.8549, 0.7494], ["Be", 0.9502, 0.6506, 0.8701], ["Ga", 0.8409, 0.3312, 0.9493], ["O", 0.2122, 0.8305, 0.618], ["Ga", 0.333, 0.4955, 0.6378], ["Ga", 0.1973, 0.6616, 0.8852], ["Be", 0.9447, 0.6928, 0.814], ["O", 0.5707, 0.0522, 0.7652], ["O", 0.0557, 0.4822, 0.8727], ["Ga", 0.0264, 0.7144, 0.6998], ["O", 0.8069, 0.7958, 0.751], ["O", 0.0983, 0.7571, 0.8848], ["Ga", 0.9018, 0.156, 0.8082], ["O", 0.4817, 0.4767, 0.6182], ["Ga", 0.7759, 0.1594, 0.6909], ["Ga", 0.0721, 0.4481, 0.6923], ["O", 0.2043, 0.1619, 0.6715], ["Ga", 0.9902, 0.3333, 0.6393], ["Ga", 0.6791, 0.1933, 0.8336], ["O", 0.2159, 0.3507, 0.9641], ["O", 0.8356, 0.3358, 0.9127], ["O", 0.645, 0.7682, 0.6927], ["Ga", 0.8562, 0.9806, 0.6352], ["O", 0.1553, 0.8905, 0.7062], ["O", 0.1284, 0.6191, 0.7061], ["Ga", 0.9452, 0.5291, 0.761], ["O", 0.8131, 0.6888, 0.9606], ["O", 0.8364, 0.2046, 0.6161], ["O", 0.8747, 0.3016, 0.8262], ["O", 0.5426, 0.9238, 0.9093], ["Ga", 0.1862, 0.4974, 0.945], ["O", 0.9038, 0.5876, 0.7285], ["Ga", 0.3607, 0.1473, 0.682], ["O", 0.2574, 0.6526, 0.9199], ["O", 0.0703, 0.3107, 0.7133], ["O", 0.7121, 0.0515, 0.8188], ["O", 0.0255, 0.5007, 0.6186], ["Ga", 0.4896, 0.0249, 0.7291], ["Ga", 0.973, 0.3207, 0.8929], ["Be", 0.7486, 0.7344, 0.6758], ["O", 0.3704, 0.6175, 0.7243], ["O", 0.1614, 0.5341, 0.8133], ["Ga", 0.9607, 0.836, 0.7746], ["O", 0.6534, 0.3188, 0.6182], ["Be", 0.3315, 0.9955, 0.6272], ["O", 0.792, 0.6041, 0.6148], ["Ga", 0.5104, 0.0446, 0.8878], ["O", 0.4516, 0.9433, 0.9603], ["Ga", 0.6517, 0.6718, 0.9484], ["O", 0.8569, 0.0513, 0.7037], ["O", 0.5846, 0.496, 0.7246], ["O", 0.33, 0.7021, 0.8599], ["Ga", 0.0713, 0.2342, 0.7494], ["O", 0.4242, 0.5333, 0.672], ["O", 0.8126, 0.1586, 0.963], ["O", 0.5012, 0.9069, 0.704], ["O", 0.4737, 0.7846, 0.8061], ["Ga", 0.5865, 0.8879, 0.8363], ["O", 0.9774, 0.1515, 0.6549], ["O", 0.3872, 0.1176, 0.7195], ["O", 0.3751, 0.1755, 0.9612], ["O", 0.0146, 0.4713, 0.9627], ["Ga", 0.7951, 0.8768, 0.717], ["O", 0.1269, 0.5637, 0.762], ["O", 0.6887, 0.3375, 0.9643], ["O", 0.8117, 0.9391, 0.9149], ["Ga", 0.6113, 0.4424, 0.6362], ["O", 0.8574, 0.8364, 0.6539], ["Ga", 0.1701, 0.9525, 0.8851], ["O", 0.529, 0.1848, 0.8165], ["Ga", 0.4493, 0.6988, 0.6921], ["O", 0.6682, 0.8433, 0.9654], ["Ga", 0.1327, 0.2041, 0.9392], ["O", 0.8574, 0.756, 0.7012], ["Ga", 0.1972, 0.0105, 0.734], ["Ga", 0.5369, 0.4753, 0.6891], ["Ga", 0.8169, 0.001, 0.9498], ["Ga", 0.5341, 0.3396, 0.9474], ["O", 0.1878, 0.3239, 0.6184], ["Ga", 0.297, 0.7092, 0.8241], ["Ga", 0.4333, 0.897, 0.7821], ["O", 0.1381, 0.9662, 0.769], ["O", 0.3169, 0.6271, 0.6163], ["Ga", 0.6574, 0.1579, 0.6286], ["O", 0.3398, 0.0062, 0.9059], ["O", 0.013, 0.0169, 0.6143], ["O", 0.7026, 0.5745, 0.665], ["O", 0.4871, 0.0206, 0.6153], ["O", 0.1032, 0.1121, 0.7274], ["O", 0.0371, 0.1329, 0.822], ["O", 0.9152, 0.1597, 0.8758], ["Ga", 0.8923, 0.6942, 0.6446], ["O", 0.6926, 0.9047, 0.6168], ["O", 0.9735, 0.6239, 0.8381], ["Ga", 0.0527, 0.9902, 0.8339], ["O", 0.8969, 0.3315, 0.6743], ["Ga", 0.6388, 0.8344, 0.8958], ["O", 0.9948, 0.9228, 0.8702], ["O", 0.5454, 0.6938, 0.9217], ["O", 0.129, 0.0946, 0.9105], ["O", 0.0929, 0.337, 0.9214], ["O", 0.502, 0.3193, 0.6687], ["Ga", 0.2549, 0.6757, 0.7354], ["Ga", 0.4349, 0.7822, 0.9374], ["O", 0.3587, 0.0145, 0.6597], ["O", 0.3, 0.1195, 0.6166], ["Ga", 0.3782, 0.0316, 0.8295], ["Ga", 0.961, 0.0406, 0.8904], ["O", 0.484, 0.9728, 0.8524], ["O", 0.1645, 0.8784, 0.9618], ["O", 0.5511, 0.3222, 0.9119], ["O", 0.8122, 0.5561, 0.8825], ["Ga", 0.1665, 0.1548, 0.6333], ["O", 0.9454, 0.8344, 0.8135], ["O", 0.6478, 0.0793, 0.6623], ["O", 0.3545, 0.7462, 0.6633], ["O", 0.0268, 0.6757, 0.6615], ["Ga", 0.7609, 0.6248, 0.7304], ["Be", 0.1575, 0.475, 0.783], ["Ga", 0.1869, 0.6639, 0.6383], ["O", 0.6899, 0.1764, 0.7213], ["Ga", 0.3258, 0.9969, 0.945], ["O", 0.5262, 0.4908, 0.963], ["O", 0.9264, 0.6538, 0.7832], ["O", 0.9967, 0.0601, 0.963], ["Ga", 0.7114, 0.3817, 0.8928], ["O", 0.6501, 0.2152, 0.8722], ["O", 0.3451, 0.6421, 0.965], ["O", 0.889, 0.1429, 0.7683]]}, "structure_after_r2scan": {"lattice_angstrom": [[9.567, 5.524, 0.0], [-9.567, 5.524, 0.0], [0.0, 0.0, 48.421]], "sites_fractional": [["Ga", 0.0009, 0.5002, 0.5803], ["Ga", 0.1689, 0.8304, 0.5803], ["Ga", 0.0012, 0.0013, 0.5772], ["Ga", 0.1699, 0.3338, 0.5791], ["Ga", 0.3309, 0.663, 0.5789], ["Ga", 0.3311, 0.1629, 0.579], ["Ga", 0.4979, 0.5011, 0.5796], ["Ga", 0.6689, 0.8431, 0.5812], ["Ga", 0.4943, 0.9963, 0.5781], ["Ga", 0.666, 0.334, 0.579], ["Ga", 0.8276, 0.6608, 0.5788], ["Ga", 0.8341, 0.1691, 0.5782], ["N", 0.1654, 0.665, 0.5659], ["N", 0.3294, 0.9976, 0.565], ["N", 0.1685, 0.1682, 0.5653], ["N", 0.3335, 0.4986, 0.5655], ["N", 0.4977, 0.8314, 0.5665], ["N", 0.4987, 0.3332, 0.5667], ["N", 0.6643, 0.6712, 0.5671], ["N", 0.8358, 0.004, 0.5652], ["N", 0.6645, 0.1658, 0.5661], ["N", 0.8333, 0.4966, 0.5658], ["N", 0.999, 0.8297, 0.5675], ["N", 0.0035, 0.3348, 0.5665], ["Ga", 0.1664, 0.6665, 0.526], ["Ga", 0.3324, 0.9995, 0.5255], ["Ga", 0.1674, 0.1675, 0.5255], ["Ga", 0.3334, 0.4998, 0.5256], ["Ga", 0.4999, 0.8328, 0.5262], ["Ga", 0.4997, 0.3333, 0.5261], ["Ga", 0.666, 0.6678, 0.5265], ["Ga", 0.8331, 0.0003, 0.5255], ["Ga", 0.6663, 0.1667, 0.5258], ["Ga", 0.8338, 0.4993, 0.5258], ["Ga", 0.0004, 0.8324, 0.5263], ["Ga", 0.001, 0.334, 0.5261], ["N", 0.0, 0.5, 0.5126], ["N", 0.1667, 0.8333, 0.5126], ["N", 0.0, 0.0, 0.5126], ["N", 0.1667, 0.3333, 0.5126], ["N", 0.3333, 0.6667, 0.5126], ["N", 0.3333, 0.1667, 0.5126], ["N", 0.5, 0.5, 0.5126], ["N", 0.6667, 0.8333, 0.5126], ["N", 0.5, 0.0, 0.5126], ["N", 0.6667, 0.3333, 0.5126], ["N", 0.8333, 0.6667, 0.5126], ["N", 0.8333, 0.1667, 0.5126], ["Ga", 0.0, 0.5, 0.4722], ["Ga", 0.1667, 0.8333, 0.4722], ["Ga", 0.0, 0.0, 0.4722], ["Ga", 0.1667, 0.3333, 0.4722], ["Ga", 0.3333, 0.6667, 0.4722], ["Ga", 0.3333, 0.1667, 0.4722], ["Ga", 0.5, 0.5, 0.4722], ["Ga", 0.6667, 0.8333, 0.4722], ["Ga", 0.5, 0.0, 0.4722], ["Ga", 0.6667, 0.3333, 0.4722], ["Ga", 0.8333, 0.6667, 0.4722], ["Ga", 0.8333, 0.1667, 0.4722], ["N", 0.1667, 0.6667, 0.459], ["N", 0.3333, 1.0, 0.459], ["N", 0.1667, 0.1667, 0.459], ["N", 0.3333, 0.5, 0.459], ["N", 0.5, 0.8333, 0.459], ["N", 0.5, 0.3333, 0.459], ["N", 0.6667, 0.6667, 0.459], ["N", 0.8333, 1.0, 0.459], ["N", 0.6667, 0.1667, 0.459], ["N", 0.8333, 0.5, 0.459], ["N", 0.0, 0.8333, 0.459], ["N", 1.0, 0.3333, 0.459], ["Ga", 0.1667, 0.6667, 0.4185], ["Ga", 0.3333, 1.0, 0.4185], ["Ga", 0.1667, 0.1667, 0.4185], ["Ga", 0.3333, 0.5, 0.4185], ["Ga", 0.5, 0.8333, 0.4185], ["Ga", 0.5, 0.3333, 0.4185], ["Ga", 0.6667, 0.6667, 0.4185], ["Ga", 0.8333, 1.0, 0.4185], ["Ga", 0.6667, 0.1667, 0.4185], ["Ga", 0.8333, 0.5, 0.4185], ["Ga", 0.0, 0.8333, 0.4185], ["Ga", 1.0, 0.3333, 0.4185], ["N", 0.0, 0.5, 0.4053], ["N", 0.1667, 0.8333, 0.4053], ["N", 0.0, 0.0, 0.4053], ["N", 0.1667, 0.3333, 0.4053], ["N", 0.3333, 0.6667, 0.4053], ["N", 0.3333, 0.1667, 0.4053], ["N", 0.5, 0.5, 0.4053], ["N", 0.6667, 0.8333, 0.4053], ["N", 0.5, 0.0, 0.4053], ["N", 0.6667, 0.3333, 0.4053], ["N", 0.8333, 0.6667, 0.4053], ["N", 0.8333, 0.1667, 0.4053], ["Ga", 0.0, 0.5, 0.3649], ["Ga", 0.1667, 0.8333, 0.3649], ["Ga", 0.0, 0.0, 0.3649], ["Ga", 0.1667, 0.3333, 0.3649], ["Ga", 0.3333, 0.6667, 0.3649], ["Ga", 0.3333, 0.1667, 0.3649], ["Ga", 0.5, 0.5, 0.3649], ["Ga", 0.6667, 0.8333, 0.3649], ["Ga", 0.5, 0.0, 0.3649], ["Ga", 0.6667, 0.3333, 0.3649], ["Ga", 0.8333, 0.6667, 0.3649], ["Ga", 0.8333, 0.1667, 0.3649], ["N", 0.1667, 0.6667, 0.3517], ["N", 0.3333, 1.0, 0.3517], ["N", 0.1667, 0.1667, 0.3517], ["N", 0.3333, 0.5, 0.3517], ["N", 0.5, 0.8333, 0.3517], ["N", 0.5, 0.3333, 0.3517], ["N", 0.6667, 0.6667, 0.3517], ["N", 0.8333, 1.0, 0.3517], ["N", 0.6667, 0.1667, 0.3517], ["N", 0.8333, 0.5, 0.3517], ["N", 0.0, 0.8333, 0.3517], ["N", 1.0, 0.3333, 0.3517], ["H", 0.3333, 1.0, 0.3306], ["H", 0.1667, 0.1667, 0.3306], ["H", 0.3333, 0.5, 0.3306], ["H", 0.5, 0.8333, 0.3306], ["H", 0.6667, 0.6667, 0.3306], ["H", 0.6667, 0.1667, 0.3306], ["H", 0.8333, 0.5, 0.3306], ["H", 0.0, 0.8333, 0.3306], ["H", 1.0, 0.3333, 0.3306], ["Ga", 0.0048, 0.5028, 0.0008], ["Ga", 0.1655, 0.8388, 0.9977], ["Ga", 0.0031, 0.0038, 0.9987], ["Ga", 0.1713, 0.3331, 0.0012], ["Ga", 0.3358, 0.6663, 0.0019], ["Ga", 0.3381, 0.1663, 0.0001], ["Ga", 0.4987, 0.4991, 0.001], ["Ga", 0.6664, 0.8343, 0.0035], ["Ga", 0.4944, 0.9924, 0.9983], ["Ga", 0.6702, 0.3349, 0.0025], ["Ga", 0.8302, 0.6705, 0.9968], ["Ga", 0.8327, 0.1667, 0.0017], ["N", 0.1687, 0.6719, 0.0125], ["N", 0.3349, 0.0002, 0.0132], ["N", 0.171, 0.1657, 0.0129], ["N", 0.3345, 0.4992, 0.0147], ["N", 0.4996, 0.8343, 0.0143], ["N", 0.5018, 0.3339, 0.0137], ["N", 0.6647, 0.6657, 0.0139], ["N", 0.8364, 0.0023, 0.0138], ["N", 0.6624, 0.1618, 0.0131], ["N", 0.8381, 0.5061, 0.0126], ["N", 0.997, 0.8347, 0.012], ["N", 0.002, 0.3326, 0.0136], ["Ga", 0.1668, 0.6683, 0.0532], ["Ga", 0.3336, 0.9997, 0.0532], ["Ga", 0.1672, 0.1659, 0.0534], ["Ga", 0.3339, 0.4999, 0.0543], ["Ga", 0.4996, 0.8341, 0.0542], ["Ga", 0.4996, 0.3332, 0.0539], ["Ga", 0.6669, 0.6659, 0.0538], ["Ga", 0.8347, 0.0007, 0.054], ["Ga", 0.665, 0.1648, 0.0536], ["Ga", 0.8347, 0.5024, 0.0532], ["Ga", 0.9993, 0.8332, 0.0525], ["Ga", 0.0005, 0.3334, 0.0538], ["N", 0.0, 0.5, 0.0669], ["N", 0.1667, 0.8333, 0.0669], ["N", 0.0, 0.0, 0.0669], ["N", 0.1667, 0.3333, 0.0669], ["N", 0.3333, 0.6667, 0.0669], ["N", 0.3333, 0.1667, 0.0669], ["N", 0.5, 0.5, 0.0669], ["N", 0.6667, 0.8333, 0.0669], ["N", 0.5, 0.0, 0.0669], ["N", 0.6667, 0.3333, 0.0669], ["N", 0.8333, 0.6667, 0.0669], ["N", 0.8333, 0.1667, 0.0669], ["Ga", 0.0, 0.5, 0.1073], ["Ga", 0.1667, 0.8333, 0.1073], ["Ga", 0.0, 0.0, 0.1073], ["Ga", 0.1667, 0.3333, 0.1073], ["Ga", 0.3333, 0.6667, 0.1073], ["Ga", 0.3333, 0.1667, 0.1073], ["Ga", 0.5, 0.5, 0.1073], ["Ga", 0.6667, 0.8333, 0.1073], ["Ga", 0.5, 0.0, 0.1073], ["Ga", 0.6667, 0.3333, 0.1073], ["Ga", 0.8333, 0.6667, 0.1073], ["Ga", 0.8333, 0.1667, 0.1073], ["N", 0.1667, 0.6667, 0.1205], ["N", 0.3333, 1.0, 0.1205], ["N", 0.1667, 0.1667, 0.1205], ["N", 0.3333, 0.5, 0.1205], ["N", 0.5, 0.8333, 0.1205], ["N", 0.5, 0.3333, 0.1205], ["N", 0.6667, 0.6667, 0.1205], ["N", 0.8333, 1.0, 0.1205], ["N", 0.6667, 0.1667, 0.1205], ["N", 0.8333, 0.5, 0.1205], ["N", 0.0, 0.8333, 0.1205], ["N", 1.0, 0.3333, 0.1205], ["Ga", 0.1667, 0.6667, 0.1609], ["Ga", 0.3333, 1.0, 0.1609], ["Ga", 0.1667, 0.1667, 0.1609], ["Ga", 0.3333, 0.5, 0.1609], ["Ga", 0.5, 0.8333, 0.1609], ["Ga", 0.5, 0.3333, 0.1609], ["Ga", 0.6667, 0.6667, 0.1609], ["Ga", 0.8333, 1.0, 0.1609], ["Ga", 0.6667, 0.1667, 0.1609], ["Ga", 0.8333, 0.5, 0.1609], ["Ga", 0.0, 0.8333, 0.1609], ["Ga", 1.0, 0.3333, 0.1609], ["N", 0.0, 0.5, 0.1741], ["N", 0.1667, 0.8333, 0.1741], ["N", 0.0, 0.0, 0.1741], ["N", 0.1667, 0.3333, 0.1741], ["N", 0.3333, 0.6667, 0.1741], ["N", 0.3333, 0.1667, 0.1741], ["N", 0.5, 0.5, 0.1741], ["N", 0.6667, 0.8333, 0.1741], ["N", 0.5, 0.0, 0.1741], ["N", 0.6667, 0.3333, 0.1741], ["N", 0.8333, 0.6667, 0.1741], ["N", 0.8333, 0.1667, 0.1741], ["Ga", 0.0, 0.5, 0.2145], ["Ga", 0.1667, 0.8333, 0.2145], ["Ga", 0.0, 0.0, 0.2145], ["Ga", 0.1667, 0.3333, 0.2145], ["Ga", 0.3333, 0.6667, 0.2145], ["Ga", 0.3333, 0.1667, 0.2145], ["Ga", 0.5, 0.5, 0.2145], ["Ga", 0.6667, 0.8333, 0.2145], ["Ga", 0.5, 0.0, 0.2145], ["Ga", 0.6667, 0.3333, 0.2145], ["Ga", 0.8333, 0.6667, 0.2145], ["Ga", 0.8333, 0.1667, 0.2145], ["N", 0.1667, 0.6667, 0.2278], ["N", 0.3333, 1.0, 0.2278], ["N", 0.1667, 0.1667, 0.2278], ["N", 0.3333, 0.5, 0.2278], ["N", 0.5, 0.8333, 0.2278], ["N", 0.5, 0.3333, 0.2278], ["N", 0.6667, 0.6667, 0.2278], ["N", 0.8333, 1.0, 0.2278], ["N", 0.6667, 0.1667, 0.2278], ["N", 0.8333, 0.5, 0.2278], ["N", 0.0, 0.8333, 0.2278], ["N", 1.0, 0.3333, 0.2278], ["H", 0.3333, 1.0, 0.2488], ["H", 0.1667, 0.1667, 0.2488], ["H", 0.3333, 0.5, 0.2488], ["H", 0.5, 0.8333, 0.2488], ["H", 0.6667, 0.6667, 0.2488], ["H", 0.6667, 0.1667, 0.2488], ["H", 0.8333, 0.5, 0.2488], ["H", 0.0, 0.8333, 0.2488], ["H", 1.0, 0.3333, 0.2488], ["O", 0.0912, 0.3389, 0.7819], ["Ga", 0.7352, 0.1956, 0.7576], ["O", 0.8086, 0.3652, 0.7719], ["Ga", 0.4537, 0.9384, 0.6692], ["O", 0.1461, 0.4791, 0.6586], ["Ga", 0.0011, 0.5005, 0.8371], ["O", 0.6608, 0.8432, 0.8591], ["Ga", 0.0439, 0.1678, 0.6927], ["O", 0.2276, 0.043, 0.8496], ["O", 0.2862, 0.89, 0.8096], ["O", 0.3198, 0.8624, 0.7497], ["Be", 0.9376, 0.6706, 0.8718], ["Ga", 0.837, 0.3344, 0.9493], ["O", 0.2071, 0.8328, 0.6179], ["Ga", 0.3255, 0.4983, 0.6375], ["Ga", 0.1838, 0.6748, 0.8871], ["Be", 0.9291, 0.7047, 0.8148], ["O", 0.5504, 0.066, 0.7654], ["O", 0.0474, 0.4957, 0.8738], ["Ga", 0.014, 0.729, 0.6999], ["O", 0.7874, 0.7998, 0.7509], ["O", 0.0868, 0.7713, 0.8868], ["Ga", 0.9177, 0.1935, 0.8054], ["O", 0.4757, 0.4813, 0.618], ["Ga", 0.7686, 0.169, 0.6913], ["Ga", 0.0554, 0.4636, 0.6923], ["O", 0.1912, 0.1678, 0.6713], ["Ga", 0.9762, 0.3416, 0.6401], ["Ga", 0.6815, 0.2136, 0.8331], ["O", 0.2093, 0.3523, 0.9637], ["O", 0.8316, 0.3468, 0.9129], ["O", 0.6274, 0.7736, 0.6924], ["Ga", 0.8475, 0.9905, 0.636], ["O", 0.1287, 0.9113, 0.7048], ["O", 0.1198, 0.637, 0.7061], ["Ga", 0.9295, 0.5381, 0.7615], ["O", 0.8077, 0.6901, 0.9601], ["O", 0.8287, 0.2128, 0.6159], ["O", 0.8757, 0.327, 0.826], ["O", 0.5353, 0.9296, 0.9089], ["Ga", 0.1821, 0.5019, 0.945], ["O", 0.8922, 0.5986, 0.7287], ["Ga", 0.3442, 0.1475, 0.6819], ["O", 0.2492, 0.6602, 0.9208], ["O", 0.0448, 0.3217, 0.7135], ["O", 0.7184, 0.0777, 0.8172], ["O", 0.0172, 0.5068, 0.6183], ["Ga", 0.4739, 0.0322, 0.7291], ["Ga", 0.9668, 0.3302, 0.8927], ["Be", 0.7313, 0.7388, 0.6758], ["O", 0.351, 0.6177, 0.7244], ["O", 0.1553, 0.5632, 0.8143], ["Ga", 0.9409, 0.8424, 0.7747], ["O", 0.645, 0.3212, 0.6183], ["Be", 0.3245, 0.9973, 0.6273], ["O", 0.784, 0.6075, 0.6149], ["Ga", 0.5074, 0.0547, 0.8875], ["O", 0.4484, 0.9449, 0.9602], ["Ga", 0.6469, 0.6746, 0.9476], ["O", 0.8472, 0.0568, 0.7036], ["O", 0.5705, 0.498, 0.7242], ["O", 0.3179, 0.7212, 0.8621], ["Ga", 0.0412, 0.2434, 0.7492], ["O", 0.4082, 0.5321, 0.6722], ["O", 0.8115, 0.162, 0.9625], ["O", 0.4817, 0.9092, 0.7049], ["O", 0.4655, 0.8049, 0.8065], ["Ga", 0.5945, 0.9144, 0.8343], ["O", 0.9635, 0.1624, 0.6556], ["O", 0.3721, 0.1239, 0.7194], ["O", 0.3735, 0.1776, 0.9613], ["O", 0.011, 0.4738, 0.9628], ["Ga", 0.7757, 0.8808, 0.717], ["O", 0.1123, 0.5727, 0.762], ["O", 0.6844, 0.3396, 0.9643], ["O", 0.804, 0.9443, 0.914], ["Ga", 0.6014, 0.4436, 0.6364], ["O", 0.8388, 0.8395, 0.6535], ["Ga", 0.1628, 0.9672, 0.886], ["O", 0.5284, 0.2062, 0.8175], ["Ga", 0.4317, 0.6977, 0.6922], ["O", 0.6661, 0.8455, 0.9652], ["Ga", 0.1243, 0.2083, 0.9384], ["O", 0.8382, 0.76, 0.7011], ["Ga", 0.1822, 0.0262, 0.7339], ["Ga", 0.5231, 0.4747, 0.6888], ["Ga", 0.8125, 0.0026, 0.9493], ["Ga", 0.5296, 0.342, 0.9474], ["O", 0.1853, 0.3281, 0.6185], ["Ga", 0.2945, 0.7361, 0.8264], ["Ga", 0.4162, 0.9104, 0.7826], ["O", 0.1172, 0.9717, 0.768], ["O", 0.3088, 0.6282, 0.616], ["Ga", 0.6495, 0.1608, 0.629], ["O", 0.3362, 0.0147, 0.906], ["O", 0.0046, 0.0254, 0.6149], ["O", 0.6875, 0.5782, 0.6649], ["O", 0.4803, 0.0243, 0.6153], ["O", 0.1077, 0.1457, 0.7281], ["O", 0.0293, 0.1442, 0.8227], ["O", 0.9041, 0.1681, 0.8758], ["Ga", 0.8781, 0.6992, 0.6452], ["O", 0.6885, 0.9164, 0.6158], ["O", 0.9598, 0.6421, 0.8397], ["Ga", 0.0466, 0.0024, 0.8339], ["O", 0.8809, 0.3431, 0.6741], ["Ga", 0.6303, 0.8415, 0.8947], ["O", 0.9835, 0.9279, 0.8695], ["O", 0.5416, 0.7004, 0.9209], ["O", 0.1213, 0.1014, 0.9091], ["O", 0.0876, 0.3432, 0.9209], ["O", 0.4877, 0.3196, 0.6681], ["Ga", 0.2428, 0.6846, 0.7358], ["Ga", 0.4301, 0.7857, 0.937], ["O", 0.3492, 0.0172, 0.6598], ["O", 0.2923, 0.1201, 0.6164], ["Ga", 0.3776, 0.0548, 0.8308], ["Ga", 0.9502, 0.0471, 0.889], ["O", 0.483, 0.9879, 0.8517], ["O", 0.163, 0.8829, 0.9618], ["O", 0.5442, 0.3258, 0.9119], ["O", 0.8017, 0.5707, 0.8849], ["Ga", 0.1625, 0.1596, 0.6332], ["O", 0.9339, 0.8473, 0.8134], ["O", 0.6404, 0.0824, 0.6626], ["O", 0.3481, 0.7514, 0.6627], ["O", 0.0138, 0.6836, 0.6619], ["Ga", 0.7451, 0.63, 0.7305], ["Be", 0.1319, 0.4904, 0.7856], ["Ga", 0.18, 0.6667, 0.6382], ["O", 0.6749, 0.1806, 0.7209], ["Ga", 0.3238, 0.0, 0.9447], ["O", 0.5217, 0.4939, 0.9626], ["O", 0.9087, 0.6604, 0.784], ["O", 0.9927, 0.0604, 0.9621], ["Ga", 0.7069, 0.3924, 0.8931], ["O", 0.6491, 0.2278, 0.8721], ["O", 0.3444, 0.6436, 0.9648], ["O", 0.8613, 0.1334, 0.7657]]}, "definitions": "The barrier for holes is the channel's valence edge less the insulator's, and that for electrons is the insulator's conduction edge less the channel's. By our own rule, the glass's valence edge passes over one filled level for every 20 anions, which in oxides usually puts it 0.2 to 0.7 eV under the highest, and with nitrogen can put it further. Its conduction edge passes over up to as many empty levels that are spread over fewer than ten atoms.", "run_times": ["r²SCAN and HSE06 on the channel's crystal (4 atoms): 11 s on 16 vCPUs (Intel Xeon).", "melt, quench and vibrations of the glass with PET-MAD, 6 runs (125 atoms): 1,600 to 3,230 s each on 4 vCPUs (AMD EPYC, Intel Xeon).", "r²SCAN relaxation of the glass in the DFT code, 6 runs (125 atoms): 247 to 411 s each on 16 vCPUs (AMD EPYC, Intel Xeon).", "levels of the glass in the DFT code, once with HSE06 and twice with dielectric-dependent PBE0, 6 runs (125 atoms): 577 to 704 s each on 16 vCPUs (AMD EPYC, Intel Xeon).", "melt and quench of the insulator on the channel with PET-MAD, 10 runs (307 atoms): 766 to 1,980 s each on 16 vCPUs (AMD EPYC, Intel Xeon).", "r²SCAN relaxation of the stack in the DFT code, 10 runs (397 atoms): 268 to 1,470 s each on 16 vCPUs (AMD EPYC, Intel Xeon)."]}